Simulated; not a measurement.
{"formula": "La2Rh6GeB", "space_group": "Pmmn", "property": "Bader charges", "method": {"name": "r²SCAN, with Bader's analysis of the density", "program": "our DFT code", "known_error": "In our tests on over 100 crystals, our DFT code's and VASP's mean charges of an element differed by 0.01 e in the median, and by about 0.3 e at most, in perchlorates, where our DFT code's match a calculation with all the electrons."}, "notes": ["Sites are numbered by element in the order of the structure's list, and are given only where an element's atoms differ by 0.05 e or more.", "A Bader charge is not an oxidation state: in a salt it's usually smaller, and in an alloy it also counts how the atoms share the space.", "Our own script averages the atoms' charges, and gives any maximum of the density on a bond between two like atoms of a non-metal or metalloid to those atoms.", "Electrons between the atoms, as in an electride, count as an atom's unless the density has a maximum there."], "values": {"mean_charges_e": {"La": 1.56, "Rh": -0.55, "Ge": 0.1, "B": 0.06}, "charges_of_unlike_sites_e": {"Rh1": -0.53, "Rh2": -0.52, "Rh3": -0.58}, "mean_basin_volumes_Å3": {"La": 19.6, "Rh": 18.7, "Ge": 13.8, "B": 6.5}}, "structure": {"origin_choice": 2, "cell": {"a": 6.517, "b": 8.667, "c": 6.083}, "sites": [["La", "4e", 0.25, 0.5048, 0.2355], ["Rh", "4e", 0.25, 0.5156, 0.7054], ["Rh", "4f", 0.0235, 0.25, 0.5041], ["Rh", "4f", 0.5447, 0.25, 0.0481], ["Ge", "2a", 0.25, 0.25, 0.8262], ["B", "2b", 0.25, 0.75, 0.667]], "relaxed_in": "r²SCAN", "starting_structure": "a calculated one from the Alexandria database"}, "ground_state": {"method": "r²SCAN", "program": "our DFT code", "energy_above_hull_meV_per_atom": 82, "magnetic_order": "none"}, "run_times": {"this_property": ["Our DFT code, r²SCAN single point with Bader charges (20 atoms, 240 k-points): 21 s on 16 vCPUs (AMD EPYC)."]}}